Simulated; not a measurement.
{"material": "amorphous Si₅₄Mg₂₉La₁₁K₆ oxide", "nominal_atomic_percent": {"K": 2.34, "La": 4.29, "Mg": 11.31, "O": 61.01, "Si": 21.05}, "how_its_cells_were_made": "The learned potential PET-MAD-S 1.6 cooled 6 melts of about 99 atoms (starting temperature 3400 to 4100 K) at 76 to 90 K/ps, with its pressure corrected to DFT's, to 45% of their starting temperature, and then to 300 K in a few ps. VASP, in r²SCAN+rVV10 without spin, then relaxed each glass's atoms and volume at 0 K. Springs kept the hot anions from pairing. So fast a quench leaves more disorder than a real glass has, and the composition may really crystallise or unmix.", "cell": "Number 5 of 6. One cell's values scatter about the glass's.", "atoms_in_the_cell": {"K": 2, "La": 4, "Mg": 11, "O": 60, "Si": 21}, "structure": {"method": "A learned potential's quench, last relaxed in r²SCAN+rVV10 by our DFT code.", "cubic_cell_side_angstrom": 11.005, "positions_angstrom": {"K": [[1.99, 8.52, 6.91], [1.1, 10.29, 2.67]], "La": [[8.24, 10.38, 0.72], [10.01, 6.81, 2.65], [4.72, 3.71, 4.62], [4.22, 9.14, 0.45]], "Mg": [[2.97, 0.88, 7.87], [10.68, 1.28, 5.69], [7.44, 1.56, 5.45], [5.06, 6.52, 3.42], [7.47, 4.64, 7.8], [1.28, 6.8, 0.08], [2.41, 3.74, 10.37], [9.63, 6.66, 6.27], [7.58, 7.19, 9.15], [9.75, 1.49, 3.1], [4.08, 1.71, 1.45]], "O": [[3.99, 6.84, 7.4], [4.19, 3.12, 0.16], [3.65, 10.09, 8.25], [9.15, 1.13, 6.93], [2.37, 5.26, 0.61], [5.05, 1.12, 8.17], [1.95, 4.22, 7.57], [6.65, 2.87, 6.86], [5.91, 4.82, 2.96], [8.21, 8.47, 2.19], [8.48, 5.39, 9.39], [9.17, 10.35, 8.98], [10.02, 8.02, 4.78], [0.96, 10.94, 9.95], [6.38, 9.71, 7.87], [2.24, 3.54, 5.05], [7.49, 1.29, 8.96], [9.01, 2.61, 4.65], [1.87, 8.69, 0.1], [4.09, 4.92, 9.36], [0.62, 1.81, 3.76], [0.4, 6.36, 6.95], [6.13, 0.09, 5.65], [7.34, 3.09, 1.68], [1.24, 4.17, 2.68], [3.4, 5.58, 3.21], [8.09, 9.41, 5.78], [6.5, 6.38, 7.68], [9.74, 3.82, 0.16], [8.72, 4.85, 6.37], [7.22, 8.05, 10.87], [0.97, 2.37, 0.14], [9.95, 5.14, 4.2], [5.78, 0.88, 1.6], [6.13, 3.43, 9.23], [2.05, 6.42, 9.04], [8.97, 7.82, 7.91], [1.28, 6.85, 2.23], [5.64, 7.7, 1.99], [5.29, 5.91, 5.32], [9.82, 1.3, 1.08], [10.42, 9.52, 0.65], [0.1, 4.79, 9.22], [2.8, 0.42, 0.73], [7.79, 5.97, 1.67], [5.53, 10.41, 10.2], [10.35, 6.38, 0.14], [0.13, 8.67, 9.17], [1.59, 1.61, 6.69], [3.23, 2.4, 3.06], [4.35, 7.48, 9.98], [6.25, 2.23, 3.93], [8.02, 0.67, 2.77], [2.62, 1.92, 9.42], [6.04, 4.99, 0.27], [9.97, 1.83, 9.45], [10.12, 10.77, 4.49], [10.86, 3.39, 6.12], [10.51, 9.63, 6.79], [5.66, 8.34, 5.86]], "Si": [[1.03, 5.5, 8.1], [6.55, 9.7, 6.22], [7.16, 7.53, 1.39], [5.12, 4.08, 10.33], [2.15, 5.46, 2.22], [1.43, 3.2, 6.42], [9.01, 0.92, 8.5], [9.64, 9.49, 5.34], [9.9, 9.08, 8.2], [9.83, 5.17, 10.23], [5.17, 10.48, 8.64], [3.71, 6.47, 8.97], [6.8, 4.63, 1.67], [1.78, 2.91, 3.54], [6.31, 2.13, 8.25], [6.81, 1.71, 2.51], [0.57, 9.47, 10.54], [9.56, 4.02, 5.26], [1.9, 1.09, 10.58], [10.32, 2.32, 10.98], [5.43, 6.88, 6.58]]}}, "density": {"method": "The volume that VASP's r²SCAN+rVV10 gave after the learned potential's quench.", "known_error": "It was 4% from the measured density (root mean square) in 45 oxide glasses and dense films.", "g_per_cm3": 3.05}, "thermal_conductivity": {"method": "Calculated by the harmonic theory of Allen and Feldman, in r²SCAN+rVV10 without spin, by our plane-wave PAW DFT code. That relaxed the cell's atoms again at its volume, to 0.003 eV/Å, and found its force constants by perturbation theory, at 500 eV and Γ. They were interpolated to 4×4×4 wavevectors, with the long-ranged forces of the Born charges. A mode's diffusivity sums its couplings to the others by the heat flux, and we gave that sum's delta function a Gaussian's standard deviation of 1.4 meV, which is four spacings of the lower half of the modes. The modes have Bose–Einstein statistics, and the structure is frozen at every temperature. Anharmonicity, the long free paths of sound waves, any electrons' heat and a film's interfaces are left out.", "known_error": "It usually reads low, and it failed its check on films. For about 55 bulk oxide glasses at room temperature, it gave a median 0.8 of the measured value, and 0.65 to 1.1 for eight in ten. About a quarter of those were measured as diffusivities, which we multiplied by our own heat capacities. For 19 oxide and nitride films the median was 0.8 too, but that range was 0.5 to 1.6, and it predicted the changes between one laboratory's films no better than assuming none. In–Zn and In–Ga–Zn oxides read 0.45 to 0.75, and no oxide of Hf or Zr could be checked. Other temperatures are nearly unchecked, and the cold values can be much lower still, as Si₃N₄'s was at 100 K.", "at_300_k_w_per_m_k": 0.814, "along_x_y_and_z_at_300_k_w_per_m_k": [0.811, 0.835, 0.796], "by_temperature_w_per_m_k": {"100 K": 0.422, "150 K": 0.577, "200 K": 0.683, "250 K": 0.758, "300 K": 0.814, "400 K": 0.889, "500 K": 0.935, "600 K": 0.965}}, "dielectric_response": {"method": "Perturbation theory in r²SCAN+rVV10 by our DFT code, on a shifted 2×2×2 mesh, with the ions' part from the harmonic modes at Γ. One soft mode can dominate that part in a cell.", "known_error": "These weren't themselves checked against measurements. In 356 oxide cells both constants were a median 2% above those of a method in VASP, whose static constant erred by about 25% against measured oxides. That one was 1.6 to 1.8 times too high for five of nine films with much La or Zr, and only 0.4 to 0.6 of the four highest measured constants, those of Nb₂O₅, SrTa₂O₆, LaLuO₃ and a bismuth borate.", "electronic_dielectric_constant": 2.59, "static_dielectric_constant": 8.32, "mean_born_charges_e": {"K": 1.2, "La": 3.88, "Mg": 2.02, "O": -1.75, "Si": 3.1}}, "run_times": ["r²SCAN+rVV10 relaxation, perturbation theory with a field and Allen–Feldman sums in our DFT code (98 atoms): 424 s on 16 vCPUs (AMD EPYC)."]}